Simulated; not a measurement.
{"formula": "Ba2(H2PO3)2(C2O4)", "space_group": "C2/c", "property": "band gap", "method": {"name": "HSE06, without phonons or spin–orbit coupling, but for the values that name the coupling", "program": "dft"}, "notes": ["HSE06's band edges were sought on its k-mesh, at points where the ground state's bands lie at or near their edges, and where its own levels pointed to a narrower gap. So a place that symmetry doesn't fix is usually taken from those bands, and is only rough.", "Coordinates of k are in the reciprocal axes of the conventional cell."], "structure": {"cell": {"a": 12.338, "b": 7.861, "c": 11.084, "beta": 114.8}, "sites": [["Ba", "8f", 0.21, 0.2086, 0.1832], ["H", "8f", 0.0103, 0.4808, 0.8785], ["H", "8f", 0.0658, 0.1764, 0.5099], ["C", "8f", 0.0109, 0.1406, 0.8241], ["P", "8f", 0.111, 0.4158, 0.4387], ["O", "8f", 0.0509, 0.2319, 0.4224], ["O", "8f", 0.0787, 0.107, 0.6519], ["O", "8f", 0.1123, 0.1818, 0.9072], ["O", "8f", 0.1747, 0.4619, 0.5835], ["O", "8f", 0.1811, 0.4237, 0.3556]], "relaxed_in": "r²SCAN+rVV10", "starting_structure": "a measured one from the Crystallography Open Database"}, "values": {"band_gap_eV": 5.42, "gap_type": "indirect", "valence_top_at": "Γ", "conduction_bottom_at": "zone-boundary point k = (1, 0, 0)", "least_direct_gap_eV": 5.48, "least_direct_gap_at": "near k = (1, 0.2, 0)", "band_gap_with_spin_orbit_eV": 5.42}, "ground_state": {"method": "r²SCAN+rVV10", "program": "dft", "energy_above_hull_meV_per_atom": 148, "band_gap_eV": 4.1, "magnetic_order": "none"}, "notes_on_the_results": {"notes": ["Spin–orbit coupling doesn't change the gap in r²SCAN on this structure, and so is taken not to change HSE06's."], "on_the_method": {"known_error": "In our tests on crystals other than halides to which it gave 4 to 6 eV, HSE06 missed 14 measured band gaps by 0.4 eV on average, nearly always too narrow, and 28 edges of absorption by as much, either way."}}, "run_times": {"this_property": ["HSE06 single point with band energies (40 atoms, 15 k-points, bands at 6 k-points): 50 s on 16 vCPUs (AMD EPYC).", "r²SCAN single point (40 atoms, 24 k-points): 22 s on 4 vCPUs (AMD EPYC).", "r²SCAN single point (40 atoms, 75 k-points): 16 s on 16 vCPUs (AMD EPYC).", "r²SCAN single point with band energies, 2 runs (40 atoms, 24 k-points): 16 s (bands at 40 k-points) and 19 s (bands at 52 k-points) on 16 vCPUs (AMD EPYC).", "r²SCAN+SOC single point with band energies (40 atoms, 24 k-points, with a search for the band edges over many further k-points): 45 s on 16 vCPUs (AMD EPYC).", "Together these used 40 vCPU-minutes.", "Of these, the runs added for a study of the band edges with spin–orbit coupling (methods run: r²SCAN, r²SCAN+SOC) used 27 vCPU-minutes.", "A calculation may also rest on runs that weren't added for it."]}}